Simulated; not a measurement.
{"formula": "TlTbP2Se6", "space_group": "P2_1", "property": "infrared spectrum", "method": {"name": "r²SCAN+rVV10, from the harmonic vibrations at Γ and the Born charges, with the response to a field in r²SCAN", "program": "our DFT code", "known_error": "In our tests of r²SCAN on 200 measured infrared and Raman lines of 41 crystals, half of the frequencies were within 1.6% and nine in ten within 7%, soft ones worst, but no intensity was compared with a measurement; none of those tests used our PAW files with 4f in the core."}, "notes": ["By symmetry, the optical modes are 29A + 28B, seen in both Raman and infrared spectra.", "Only a few kinds of bond are examined in naming a mode's motion, so it may also stretch others.", "The lines are at their harmonic, transverse frequencies. Stability away from Γ wasn't calculated. Intensities are areas, averaged over directions and for a mole of the formula as it's written. A relative one has the largest as 100. Brackets give the direction of the field that is absorbed. Only the main shares of the kinetic energy are given.", "The values leave out spin–orbit coupling.", "The remaining notes are on the crystal's structure and ground state.", "Tb is calculated as trivalent, with its 4f electrons held in the core, so their moment and levels are left out. Its PAW file is pslibrary's, regenerated with an added f projector that was set by agreement with VASP.", "The gap in r²SCAN+rVV10 is typically 20 to 30% too narrow, by our tests.", "The ground state's values with spin–orbit coupling are our DFT code's without it, plus the changes that VASP finds in r²SCAN, since our DFT code can't add it with our PAW files that hold 4f electrons in the core."], "caution": "Some of these results are doubtful; see the notes after them.", "structure": {"cell": {"a": 6.761, "b": 7.54, "c": 10.163, "beta": 90.83}, "sites": [["Tl", "2a", 0.1824, 0, 0.4916], ["Tb", "2a", 0.2862, 0.7779, 0.9981], ["P", "2a", 0.1865, 0.2865, 0.8225], ["P", "2a", 0.3125, 0.5065, 0.7012], ["Se", "2a", 0.0917, 0.6915, 0.2601], ["Se", "2a", 0.0993, 0.7178, 0.7297], ["Se", "2a", 0.129, 0.4113, 0.0164], ["Se", "2a", 0.3517, 0.411, 0.5057], ["Se", "2a", 0.425, 0.0859, 0.8275], ["Se", "2a", 0.4267, 0.0875, 0.1752]], "relaxed_in": "r²SCAN+rVV10", "starting_structure": "a calculated one from the Materials Project"}, "values": {"infrared_active_lines": 57, "strongest_line_cm-1": 426, "its_intensity_km_per_mol": 316, "total_intensity_km_per_mol": 1767, "highest_polar_longitudinal_frequency_cm-1": 507, "lines": [{"frequency_cm-1": 34, "symmetry": "A (∥ b)", "relative_intensity": 0, "raman_active": true, "kinetic_energy": "Tl 76%, Se 20%"}, {"frequency_cm-1": 36, "symmetry": "B (⊥ b)", "relative_intensity": 2, "raman_active": true, "kinetic_energy": "Tl 64%, Se 24%"}, {"frequency_cm-1": 37, "symmetry": "A (∥ b)", "relative_intensity": 0, "raman_active": true, "kinetic_energy": "Tl 90%"}, {"frequency_cm-1": 42, "symmetry": "A (∥ b)", "relative_intensity": 2, "raman_active": true, "kinetic_energy": "Tl 73%"}, {"frequency_cm-1": 44, "symmetry": "B (⊥ b)", "relative_intensity": 0, "raman_active": true, "kinetic_energy": "Tl 87%"}, {"frequency_cm-1": 51, "symmetry": "B (⊥ b)", "relative_intensity": 9, "raman_active": true, "kinetic_energy": "Tl 71%, Se 22%"}, {"frequency_cm-1": 64, "symmetry": "A (∥ b)", "relative_intensity": 1, "raman_active": true, "kinetic_energy": "Se 75%"}, {"frequency_cm-1": 65, "symmetry": "B (⊥ b)", "relative_intensity": 7, "raman_active": true, "kinetic_energy": "Se 60%, Tb 29%"}, {"frequency_cm-1": 67, "symmetry": "B (⊥ b)", "relative_intensity": 4, "raman_active": true, "kinetic_energy": "Se 82%", "motion": "turns P₂Se₆ groups"}, {"frequency_cm-1": 67, "symmetry": "A (∥ b)", "relative_intensity": 0, "raman_active": true, "kinetic_energy": "Se 65%, Tb 19%", "motion": "shifts P₂Se₆ groups"}, {"frequency_cm-1": 73, "symmetry": "A (∥ b)", "relative_intensity": 0, "raman_active": true, "kinetic_energy": "Se 63%, Tb 31%"}, {"frequency_cm-1": 75, "symmetry": "A (∥ b)", "relative_intensity": 3, "raman_active": true, "kinetic_energy": "Se 65%, Tb 23%"}, {"frequency_cm-1": 77, "symmetry": "B (⊥ b)", "relative_intensity": 4, "raman_active": true, "kinetic_energy": "Se 86%", "motion": "bends P₂Se₆ groups"}, {"frequency_cm-1": 82, "symmetry": "B (⊥ b)", "relative_intensity": 11, "raman_active": true, "kinetic_energy": "Se 81%"}, {"frequency_cm-1": 86, "symmetry": "A (∥ b)", "relative_intensity": 13, "raman_active": true, "kinetic_energy": "Se 66%, Tb 28%"}, {"frequency_cm-1": 87, "symmetry": "A (∥ b)", "relative_intensity": 0, "raman_active": true, "kinetic_energy": "Se 73%, Tb 20%"}, {"frequency_cm-1": 90, "symmetry": "B (⊥ b)", "relative_intensity": 0, "raman_active": true, "kinetic_energy": "Se 62%, Tb 36%"}, {"frequency_cm-1": 91, "symmetry": "A (∥ b)", "relative_intensity": 2, "raman_active": true, "kinetic_energy": "Se 72%, Tb 23%"}, {"frequency_cm-1": 98, "symmetry": "A (∥ b)", "relative_intensity": 1, "raman_active": true, "kinetic_energy": "Se 89%", "motion": "bends P₂Se₆ groups"}, {"frequency_cm-1": 98, "symmetry": "B (⊥ b)", "relative_intensity": 3, "raman_active": true, "kinetic_energy": "Se 93%", "motion": "turns P₂Se₆ groups"}, {"frequency_cm-1": 100, "symmetry": "B (⊥ b)", "relative_intensity": 0, "raman_active": true, "kinetic_energy": "Se 91%", "motion": "bends P₂Se₆ groups"}, {"frequency_cm-1": 103, "symmetry": "B (⊥ b)", "relative_intensity": 5, "raman_active": true, "kinetic_energy": "Se 67%, Tb 30%"}, {"frequency_cm-1": 104, "symmetry": "A (∥ b)", "relative_intensity": 0, "raman_active": true, "kinetic_energy": "Se 86%"}, {"frequency_cm-1": 113, "symmetry": "A (∥ b)", "relative_intensity": 12, "raman_active": true, "kinetic_energy": "Se 67%, Tb 28%", "motion": "stretches Tb–Se"}, {"frequency_cm-1": 114, "symmetry": "B (⊥ b)", "relative_intensity": 12, "raman_active": true, "kinetic_energy": "Se 70%, Tb 24%", "motion": "stretches Tb–Se"}, {"frequency_cm-1": 118, "symmetry": "B (⊥ b)", "relative_intensity": 9, "raman_active": true, "kinetic_energy": "Se 68%, Tb 28%", "motion": "bends P₂Se₆ groups"}, {"frequency_cm-1": 119, "symmetry": "A (∥ b)", "relative_intensity": 2, "raman_active": true, "kinetic_energy": "Se 87%", "motion": "bends P₂Se₆ groups"}, {"frequency_cm-1": 124, "symmetry": "A (∥ b)", "relative_intensity": 0, "raman_active": true, "kinetic_energy": "Se 81%", "motion": "bends P₂Se₆ groups"}, {"frequency_cm-1": 125, "symmetry": "B (⊥ b)", "relative_intensity": 7, "raman_active": true, "kinetic_energy": "Se 68%, Tb 27%", "motion": "bends P₂Se₆ groups"}, {"frequency_cm-1": 128, "symmetry": "A (∥ b)", "relative_intensity": 0, "raman_active": true, "kinetic_energy": "Se 81%", "motion": "bends P₂Se₆ groups"}, {"frequency_cm-1": 133, "symmetry": "B (⊥ b)", "relative_intensity": 2, "raman_active": true, "kinetic_energy": "Se 89%", "motion": "bends P₂Se₆ groups"}, {"frequency_cm-1": 139, "symmetry": "A (∥ b)", "relative_intensity": 2, "raman_active": true, "kinetic_energy": "Se 91%", "motion": "bends P₂Se₆ groups"}, {"frequency_cm-1": 142, "symmetry": "B (⊥ b)", "relative_intensity": 17, "raman_active": true, "kinetic_energy": "Se 86%", "motion": "bends P₂Se₆ groups"}, {"frequency_cm-1": 148, "symmetry": "A (∥ b)", "relative_intensity": 0, "raman_active": true, "kinetic_energy": "Se 92%", "motion": "bends P₂Se₆ groups"}, {"frequency_cm-1": 150, "symmetry": "A (∥ b)", "relative_intensity": 1, "raman_active": true, "kinetic_energy": "Se 91%", "motion": "bends P₂Se₆ groups"}, {"frequency_cm-1": 154, "symmetry": "B (⊥ b)", "relative_intensity": 9, "raman_active": true, "kinetic_energy": "Se 85%", "motion": "bends P₂Se₆ groups"}, {"frequency_cm-1": 156, "symmetry": "A (∥ b)", "relative_intensity": 2, "raman_active": true, "kinetic_energy": "Se 85%", "motion": "bends P₂Se₆ groups"}, {"frequency_cm-1": 160, "symmetry": "B (⊥ b)", "relative_intensity": 9, "raman_active": true, "kinetic_energy": "Se 85%", "motion": "bends P₂Se₆ groups"}, {"frequency_cm-1": 162, "symmetry": "B (⊥ b)", "relative_intensity": 9, "raman_active": true, "kinetic_energy": "Se 88%", "motion": "bends P₂Se₆ groups"}, {"frequency_cm-1": 168, "symmetry": "B (⊥ b)", "relative_intensity": 7, "raman_active": true, "kinetic_energy": "Se 88%", "motion": "bends P₂Se₆ groups"}, {"frequency_cm-1": 168, "symmetry": "A (∥ b)", "relative_intensity": 0, "raman_active": true, "kinetic_energy": "Se 88%", "motion": "bends P₂Se₆ groups"}, {"frequency_cm-1": 182, "symmetry": "B (⊥ b)", "relative_intensity": 10, "raman_active": true, "kinetic_energy": "Se 78%, P 20%", "motion": "bends P₂Se₆ groups"}, {"frequency_cm-1": 185, "symmetry": "A (∥ b)", "relative_intensity": 16, "raman_active": true, "kinetic_energy": "Se 78%, P 16%", "motion": "bends P₂Se₆ groups"}, {"frequency_cm-1": 220, "symmetry": "B (⊥ b)", "relative_intensity": 2, "raman_active": true, "kinetic_energy": "Se 96%"}, {"frequency_cm-1": 222, "symmetry": "A (∥ b)", "relative_intensity": 3, "raman_active": true, "kinetic_energy": "Se 96%"}, {"frequency_cm-1": 293, "symmetry": "A (∥ b)", "relative_intensity": 23, "raman_active": true, "kinetic_energy": "P 59%, Se 41%", "motion": "stretches P–Se symmetrically"}, {"frequency_cm-1": 294, "symmetry": "B (⊥ b)", "relative_intensity": 14, "raman_active": true, "kinetic_energy": "P 56%, Se 44%", "motion": "stretches P–Se symmetrically"}, {"frequency_cm-1": 426, "symmetry": "B (⊥ b)", "relative_intensity": 100, "raman_active": true, "kinetic_energy": "P 83%, Se 17%", "motion": "stretches P–Se antisymmetrically"}, {"frequency_cm-1": 430, "symmetry": "A (∥ b)", "relative_intensity": 14, "raman_active": true, "kinetic_energy": "P 84%, Se 15%", "motion": "stretches P–Se antisymmetrically"}, {"frequency_cm-1": 433, "symmetry": "A (∥ b)", "relative_intensity": 23, "raman_active": true, "kinetic_energy": "P 82%, Se 17%", "motion": "stretches P–Se antisymmetrically"}, {"frequency_cm-1": 439, "symmetry": "B (⊥ b)", "relative_intensity": 22, "raman_active": true, "kinetic_energy": "P 84%, Se 16%", "motion": "stretches P–Se antisymmetrically"}, {"frequency_cm-1": 450, "symmetry": "B (⊥ b)", "relative_intensity": 10, "raman_active": true, "kinetic_energy": "P 86%", "motion": "stretches P–Se antisymmetrically"}, {"frequency_cm-1": 452, "symmetry": "A (∥ b)", "relative_intensity": 4, "raman_active": true, "kinetic_energy": "P 87%", "motion": "stretches P–Se antisymmetrically"}, {"frequency_cm-1": 472, "symmetry": "A (∥ b)", "relative_intensity": 2, "raman_active": true, "kinetic_energy": "P 89%", "motion": "stretches P–Se antisymmetrically"}, {"frequency_cm-1": 476, "symmetry": "B (⊥ b)", "relative_intensity": 32, "raman_active": true, "kinetic_energy": "P 90%", "motion": "stretches P–Se"}, {"frequency_cm-1": 500, "symmetry": "B (⊥ b)", "relative_intensity": 82, "raman_active": true, "kinetic_energy": "P 85%", "motion": "stretches P–Se antisymmetrically"}, {"frequency_cm-1": 504, "symmetry": "A (∥ b)", "relative_intensity": 32, "raman_active": true, "kinetic_energy": "P 85%, Se 15%", "motion": "stretches P–Se antisymmetrically"}]}, "ground_state": {"method": "r²SCAN+rVV10", "program": "our DFT code", "energy_above_hull_meV_per_atom": 0, "magnetic_order_without_4f_moments": "none"}, "notes_on_the_results": {"notes": ["The second strongest line, at 500 cm⁻¹, is 82% as strong as the strongest, so a small error could make them change places.", "The Born charges, as means over directions and each element's atoms, are 2.15 for Tl, 3.56 for Tb, 1.88 for P and −1.58 for Se. A line's dipole needn't follow from the mean Born charges, since their principal values run from 2.89 to 4.17 for Tb, from 0.76 to 3.22 for P and from −2.77 to −0.74 for Se."]}, "run_times": {"this_property": ["Our DFT code, r²SCAN+rVV10 finite-difference Γ-point phonons with their ground state (20 atoms, 36 k-points): 76 min on 16 vCPUs (Intel Xeon).", "Our DFT code, r²SCAN DFPT permittivity and Born charges with their ground state (20 atoms, 36 k-points, 4×4×4 k-mesh for the field's response in a reduced basis): 7.8 min on 16 vCPUs (Intel Xeon).", "Together these used 22 vCPU-hours."]}}